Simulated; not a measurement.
{"material": "Sb₂Te₃ on PtO₂", "family": "stacked monolayers of unlike semiconductors", "design": {"first": "PtO2", "second": "Sb2Te3"}, "what": "The band offsets of one monolayer on another. The barrier for an electron is the second sheet's conduction edge less the first's, and for a hole the first's valence edge less the second's. Where a sheet's two faces are of different elements, the one named last faces the other sheet. A polar sheet's free structure may be given either way up. No sheet's stability was tested. Structures are Cartesian, in Å.", "method": "The programs are VASP 6.6.1 (our patched build r9) and our DFT code, both without spin polarisation. Each free sheet is relaxed in r²SCAN+rVV10 in VASP, within its structure type, after a rough relaxation in PBEsol. Its band edges against the vacuum are from HSE06 in VASP, plus a shift by spin–orbit coupling. Its r²SCAN edges, which are given for comparison, are also VASP's, without the coupling. The free sheet of PtO₂ has VASP's harder PAW datasets O_h and Pt_sv_GW, in our patched build r10, with cutoffs of 1,100 eV for its relaxation and 800 eV for its bands. For PtO₂, the spin–orbit shift is from r²SCAN in VASP. For Sb₂Te₃, the spin–orbit shift is from r²SCAN in VASP. A slightly strained common cell gives the spacing, the binding and the dipole that joining makes, which is added to the offsets. The cell is fitted to PtO₂ as relaxed with VASP's standard PAW datasets O and Pt, which VASP also uses for the stack. The stack is relaxed in r²SCAN+rVV10 in VASP, with no dipole correction, and then in our DFT code, with a dipole correction, to forces of 0.03 eV/Å. Its binding and dipole are from single points in r²SCAN+rVV10 in our DFT code, with a dipole correction and without spin–orbit coupling. The common cell stands for a twisted or incommensurate stack, on which the spacing and binding depend. The sheets' mixing of states and screening of each other are left out, as are excitons, and an alloy is one ordered cell. The check against measurements used only VASP, with spin–orbit shifts from r²SCAN, so the steps in our DFT code and the harder datasets are untested against measurement.", "check_against_measurements": {"summary": "No barrier for electrons was scored against a measurement in this family. Five between dichalcogenides of Mo, W or Pt were missed by 0.07 eV on average (Baranowski 2017, Li 2021, Catanzaro 2023, Zhao 2024, Zhang 2025). The one that was found for another sheet, from MoS₂ into BN, is converted from two measurements for holes that disagree (Xing 2020, Huberich 2026), and the calculation is 1.3 eV under their mean. The barrier for holes failed its check, mostly through doubtful measurements that it missed by up to 2.8 eV, as from WSe₂ into SnS₂ (Zribi 2019). It was 0.4 to 0.5 eV too small into BN from three dichalcogenides (Ulstrup 2019, Sushko 2020, Magorrian 2022), and 0.4 too large from MoSe₂ into PbI₂ (Xiao 2020). From WS₂ into GaS it is 0.97 eV, against 0.58 for stoichiometric GaS and 0.92 for a sulphur-poor film (Lu 2021). The least change below is a guess from those misses. No binding energy was checked.", "properties": {"barrier for electrons": {"bar": "unchecked", "least_change_taken_as_resolved": "0.6 eV"}}, "failed": {"barrier for holes": "an error in a change of 1.12 eV, against a bar of 0.35 and 1.07 for predicting no change, mostly through three doubtful measurements among nine"}}, "first": {"name": "PtO2", "formula": "PtO2", "structure_type": "octahedra, like CdI₂", "edges_against_the_facing_vacuum_eV": {"r2SCAN": {"valence": -7.298, "conduction": -5.162}, "HSE06": {"valence": -8.283, "conduction": -4.818}, "HSE06_with_spin_orbit_shift": {"valence": -8.257, "conduction": -4.794}}, "edges_in_this_cell's_zone": ["0.32 Å⁻¹ from Γ", "0.78 Å⁻¹ from Γ"], "gap_eV": 3.463, "least_direct_gap_eV": 3.886, "vacuum_rise_from_far_to_facing_side_eV": -0.0, "before_relaxing": {"symbols": ["O", "Pt", "O"], "cell": [[2.8886, 0.0, 0.0], [-1.4443, 2.501601, 0.0], [0.0, 0.0, 16.279529]], "positions": [[-0.0, 1.667734, 7.0], [0.0, 0.0, 8.139765], [1.4443, 0.833867, 9.279529]]}, "relaxed": {"symbols": ["O", "Pt", "O"], "cell": [[3.106927, 0.0, 0.0], [-1.553464, 2.690678, 0.0], [0.0, 0.0, 15.89357]], "positions": [[-0.0, 1.793785, 7.0], [-0.0, 0.0, 7.946785], [1.553464, 0.896893, 8.89357]]}}, "second": {"name": "Sb2Te3", "formula": "Sb2Te3", "structure_type": "five planes, like Bi₂Te₃", "edges_against_the_facing_vacuum_eV": {"r2SCAN": {"valence": -5.108, "conduction": -4.169}, "HSE06": {"valence": -5.252, "conduction": -4.156}, "HSE06_with_spin_orbit_shift": {"valence": -5.186, "conduction": -4.468}}, "edges_in_this_cell's_zone": ["0.35 Å⁻¹ from Γ", "Γ"], "gap_eV": 0.718, "least_direct_gap_eV": 0.953, "vacuum_rise_from_far_to_facing_side_eV": 0.0, "before_relaxing": {"symbols": ["Te", "Sb", "Te", "Sb", "Te"], "cell": [[4.245, 0.0, 0.0], [-2.1225, 3.676278, 0.0], [0.0, 0.0, 19.66]], "positions": [[0.0, 0.0, 7.0], [0.0, 2.450852, 8.415], [2.1225, 1.225426, 9.83], [0.0, 0.0, 11.245], [0.0, 2.450852, 12.66]]}, "relaxed": {"symbols": ["Te", "Sb", "Te", "Sb", "Te"], "cell": [[4.262789, 0.0, 0.0], [-2.131394, 3.691684, 0.0], [0.0, 0.0, 21.381159]], "positions": [[0.0, 0.0, 7.0], [0.0, 2.461122, 8.701821], [2.131394, 1.230561, 10.690579], [-0.0, 0.0, 12.679337], [0.0, 2.461122, 14.381159]]}}, "alignment": null, "barriers_from_first_into_second_eV": null, "stack": {"principal_strains": [[0.0204, 0.0204], [-0.0162, -0.0162]], "spacing_A": 3.008, "rigid_binding_meV_per_A2": 17.35, "rise_of_second_sheet_by_the_dipole_eV": null, "before_relaxing": {"symbols": ["O", "Pt", "O", "O", "Pt", "O", "O", "Pt", "O", "O", "Pt", "O", "O", "Pt", "O", "O", "Pt", "O", "O", "Pt", "O", "Te", "Sb", "Te", "Sb", "Te", "Te", "Sb", "Te", "Sb", "Te", "Te", "Sb", "Te", "Sb", "Te", "Te", "Sb", "Te", "Sb", "Te"], "cell": [[8.387613, 0.0, 0.0], [-4.193807, 7.263887, 0.0], [0.0, 0.0, 26.41851]], "positions": [[3.594692, 0.691799, 7.0], [5.392037, 1.037698, 7.948176], [4.193806, 2.421295, 8.896351], [2.995576, 3.804893, 7.0], [4.792922, 4.150792, 7.948176], [3.594691, 5.53439, 8.896351], [0.599115, 1.729497, 7.0], [2.396461, 2.075396, 7.948176], [1.19823, 3.458994, 8.896351], [2.396461, 6.917987, 7.0], [0.0, 0.0, 7.948176], [7.189382, 1.383597, 8.896351], [-0.0, 4.842591, 7.0], [1.797345, 5.18849, 7.948176], [0.599114, 6.572088, 8.896351], [5.991152, 2.767195, 7.0], [-0.599116, 3.113094, 7.948176], [-1.797346, 4.496692, 8.896351], [-2.995576, 5.880289, 7.0], [-1.198231, 6.226189, 7.948176], [1.797345, 0.345899, 8.896351], [-1.786904, 3.801943, 19.41851], [0.309999, 2.591296, 17.716689], [6.60071, 1.380649, 15.727931], [-1.786904, 3.801943, 13.739173], [0.309999, 2.591296, 12.037351], [2.406903, 3.801943, 19.41851], [4.503806, 2.591296, 17.716689], [2.406903, 1.380649, 15.727931], [2.406903, 3.801943, 13.739173], [4.503806, 2.591296, 12.037351], [0.31, 0.17, 19.41851], [-1.786904, 6.223239, 17.716689], [4.503806, 5.012592, 15.727931], [0.31, 0.17, 13.739173], [-1.786904, 6.223239, 12.037351], [4.503807, 0.17, 19.41851], [2.406902, 6.223239, 17.716689], [0.31, 5.012592, 15.727931], [4.503807, 0.17, 13.739173], [2.406902, 6.223239, 12.037351]]}, "relaxed": {"symbols": ["O", "Pt", "O", "O", "Pt", "O", "O", "Pt", "O", "O", "Pt", "O", "O", "Pt", "O", "O", "Pt", "O", "O", "Pt", "O", "Te", "Sb", "Te", "Sb", "Te", "Te", "Sb", "Te", "Sb", "Te", "Te", "Sb", "Te", "Sb", "Te", "Te", "Sb", "Te", "Sb", "Te"], "cell": [[8.387613, 0.0, 0.0], [-4.193807, 7.263887, 0.0], [0.0, 0.0, 26.321354]], "positions": [[3.507283, 0.62075, 7.015821], [5.303263, 0.971402, 7.925931], [4.096569, 2.355692, 8.820166], [2.905646, 3.745795, 7.009736], [4.703379, 4.088114, 7.920203], [3.50949, 5.464757, 8.833879], [0.499988, 1.663635, 7.018552], [2.305351, 2.011238, 7.913222], [1.114517, 3.397261, 8.827761], [2.310467, 6.856369, 7.021833], [-0.09004, -0.06209, 7.93128], [7.096318, 1.320127, 8.842253], [-0.092825, 4.778943, 7.021889], [1.70828, 5.124826, 7.923979], [0.510458, 6.50679, 8.840725], [5.905007, 2.699644, 7.018369], [-0.691697, 3.048609, 7.93009], [-1.890847, 4.430633, 8.841173], [-3.084492, 5.821949, 7.02174], [-1.287504, 6.162355, 7.932421], [1.708233, 0.290488, 8.835705], [-1.696392, 3.867636, 19.325851], [0.406485, 2.656027, 17.600941], [6.696986, 1.442606, 15.590034], [-1.689536, 3.871918, 13.588073], [0.399772, 2.646401, 11.842538], [2.502035, 3.863964, 19.330217], [4.596654, 2.659498, 17.594319], [2.494045, 1.450469, 15.580186], [2.500099, 3.871359, 13.563038], [4.619599, 2.673346, 11.8574], [0.4064, 0.236233, 19.326821], [-1.692787, 6.288325, 17.600064], [4.597345, 5.077592, 15.586789], [0.40212, 0.235062, 13.555974], [-1.687485, 6.28101, 11.841559], [4.596266, 0.237899, 19.327556], [2.497701, 6.289124, 17.60496], [0.410787, 5.084607, 15.591832], [4.60192, 0.23772, 13.571831], [2.485842, 6.303182, 11.827784]]}}, "notes_on_the_results": {"why_null": "Values of alignment, barriers_from_first_into_second_eV and rise_of_second_sheet_by_the_dipole_eV that aren't known to be sound are left out."}, "run_times": ["relaxation in r²SCAN+rVV10, in our DFT code (41 atoms): 162 s on 8 vCPUs (Intel Xeon).", "single point in r²SCAN+rVV10, in our DFT code, 3 runs (20 to 41 atoms): 42 to 86 s each on 8 vCPUs (Intel Xeon)."]}